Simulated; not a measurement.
{"formula": "NaAg3Cl6", "space_group": "Cmmm", "property": "optical response and colour of a metal", "method": {"name": "r²SCAN+rVV10", "program": "dft", "known_error": "In our tests on 21 metals, its reflectance near 633 nm missed the measured one by 4 percentage points in the median, but by 19 to 28 in copper, TiN and AuAl₂, and in an earlier test by 38 in VN."}, "notes": ["The spectrum is that of independent particles, without local fields or spin–orbit coupling. The free electrons' damping isn't calculated, but taken as 0.1 eV. The transitions between bands are smeared by 0.1 eV, and their lifetimes, which would smooth peaks and dips, are left out.", "A reflectance is a flat surface's at normal incidence, and the colour is that of its mirror reflection in daylight. They and ε are means over polarisations. The film is free-standing and has that mean ε, and the sunlight is AM1.5G. The sphere is far smaller than the wavelength, and a value for a range is a mean over photon energy. The dip is the lowest clear local minimum from 390 to 750 nm, and its place is only rough.", "r²SCAN+rVV10 puts the filled d bands of Ag too high, so any transitions from them begin too low, in a true metal by some tenths of an eV.", "The lowest plasmon is taken as the first energy at which ε₁ rises through zero with an ε₂ under 2, or under 5 if that zero is sharp. The strongest peak of energy loss can lie far higher."], "caution": "The crystal's structure or ground state is in some doubt; see the notes after the results.", "values": {"unscreened_plasma_energy_of_free_electrons_eV": 1.27, "least_unscreened_plasma_energy_over_polarisations_eV": 0.84, "polarisation_of_plasmon_and_onset": "along a", "lowest_plasmon_eV": 1.58, "interband_onset_eV": null, "width_of_clear_window_above_plasmon_eV": 0.2, "reflectance_percent": {"450 nm": 12, "550 nm": 15, "633 nm": 13, "650 nm": 11}, "permittivity_at_633_nm": {"ε1": 3.0, "ε2": 1.6}, "dip_in_reflectance": {"wavelength_nm": 700, "reflectance_percent": 7}, "interband_ε2": {"0.5 eV": 35, "0.75 eV": 7.6, "1 eV": 7.8, "1.25 eV": 3.3, "1.5 eV": 0.94, "2 eV": 2.0, "3 eV": 0.99, "5 eV": 1.3}, "colour_CIELAB": {"L*": 45, "a*": -6, "b*": 7, "C*": 9}, "sunlight_absorbed_by_an_opaque_piece_percent": 73, "daylight_through_a_10_nm_film_percent": 78, "width_of_hyperbolic_range_eV": 0.56, "absorption_of_a_small_sphere_in_water_um2_per_um3": {"400 to 700 nm": 15, "700 to 1350 nm": 18}, "mean_interband_ε2_from_800_to_2500_nm": 8.0}, "structure": {"cell": {"a": 9.134, "b": 13.259, "c": 3.991}, "sites": [["Na", "2a", 0, 0, 0], ["Ag", "2b", 0.5, 0, 0], ["Ag", "4f", 0.25, 0.25, 0.5], ["Cl", "4j", 0, 0.1601, 0.5], ["Cl", "8p", 0.189, 0.3759, 0]], "relaxed_in": "r²SCAN+rVV10", "starting_structure": "a calculated one from the Open Quantum Materials Database"}, "ground_state": {"method": "r²SCAN+rVV10", "program": "dft", "energy_above_hull_meV_per_atom": 41, "magnetic_order": "none"}, "notes_on_the_results": {"notes": ["The free electrons' plasma energy is 1.27 eV (1.7 along a, 1.1 along b and 0.8 along c). The plasmon is given for light polarised along a, where the crystal conducts best. That polarisation's ε₁ first rises through zero at 0.29 eV, but with an ε₂ of 44 that is too damped to count as a plasmon. The lowest zero that is sharp, or has little loss, is the plasmon at 1.58 eV. By axis, the lowest plasmons are: 1.58 eV (a zero at 0.29 eV is too damped) along a, 1.72 eV (a zero at 0.14 eV is too damped) along b and 0.91 eV (a zero at 0.26 eV is too damped) along c.", "Up to 8 eV, the mean ε₂ of the transitions between bands has local peaks of 39 at 0.4 eV, 2.6 at 2.2 eV and 1.4 at 4.9 eV. For light polarised along a, the ε₂ of the transitions between bands is already over 1 at 0.3 eV, the lowest energy that is looked at, so no onset is given. But it falls under 1 higher up. Counting only energies below 5 eV, it stays there longest from 3.09 eV, and that stretch ends at 4.30 eV. It stays under 1 from the plasmon up to 1.77 eV, which is a clear window of 0.20 eV.", "At 633 nm, depending on the polarisation, it reflects 15% along a, 12% along b and 11% along c, a contrast of 4 points.", "Between 0.5 and 5 eV, a small sphere of it in water absorbs with its most prominent peak at 1.55 eV, where its cross-section for each volume is 41 μm² per μm³ and ε is −3.1 + 1.3i for the polarisation that absorbs most. The sphere's plasmon needs ε₁ near −3.5 and a small ε₂.", "From 1.10 eV to 1.66 eV the crystal is hyperbolic: ε₁ is negative for one polarisation and positive for another, and in both larger in size than ε₂. The loss matters least at 1.56 eV, where ε is −0.22 + 0.50i along a, −2.8 + 1.1i along b and 2.7 + 0.12i along c. Its lower end is set by the negative ε₁, and just beyond it ε is −7.5 + 7.6i along a. Its upper end is set by the negative ε₁, and just beyond it ε is −0.71 + 0.72i along b.", "The remaining notes are on the crystal's structure and ground state.", "By the formula's charges, there are holes on its Ag or its anions, which r²SCAN+rVV10 may spread too far. So the real crystal may have moments or a gap, as most other salts with such holes do in our calculations."]}, "run_times": {"this_property": ["r²SCAN+rVV10 single point with independent-particle optics (10 atoms, 288 k-points, 144-point k-mesh for the optics, 123 bands, k·p interpolation between the k-points): 37 s on 16 vCPUs (Intel Xeon)."]}}